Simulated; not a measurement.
{"formula": "Sr2Ag4Ga3Ge", "space_group": "P-4m2", "property": "relaxed structure and formation energy", "method": {"name": "r²SCAN", "program": "dft", "known_error": "On alloys and other crystals with few anions or none in our tests, it missed measured formation enthalpies by 0.05 eV per atom and volumes by 1.5% on average. Its competing phases and elements may have used any of our builds. Put on one zero, their energies agreed within 0.13 meV per atom in nine of ten, but about one magnetic run in fifty ended in another state."}, "notes": ["A learned potential took the relaxation's first steps, and DFT finished it. No distortion of lower symmetry was looked for, except any that an order of spins or orbitals brings, so the crystal may be unstable against one.", "The hull is built from a list of measured and predicted phases of these elements, in the same method. Most of those were relaxed by a learned potential and then loosely by DFT, which in a few left the potential's cell as it was.", "In our tests the cohesive energies of 22 transition metals missed by 0.4 eV per atom on average, and a compound carries its elements' errors in proportion.", "The states at the Fermi level are averaged over about 0.1 eV.", "A label such as Ag1 counts that element's sites, in the structure's order.", "The formation energy is relative to fcc Sr (ferromagnetic in r²SCAN, unlike the real metal; the moments lower that metal by about 8 meV per Sr atom), fcc Ag, α-Ga and diamond Ge.", "Our list of phases has no other structure of this formula, so none was compared."], "structure": {"cell": {"a": 4.538, "c": 10.636}, "sites": [["Sr", "2g", 0, 0.5, 0.2547], ["Ag", "1a", 0, 0, 0], ["Ag", "1b", 0.5, 0.5, 0], ["Ag", "2g", 0, 0.5, 0.6327], ["Ga", "1c", 0.5, 0.5, 0.5], ["Ga", "2g", 0, 0.5, 0.8766], ["Ge", "1d", 0, 0, 0.5]], "relaxed_in": "r²SCAN", "before_relaxation": {"source": "a calculated one from the Alexandria database", "space_group": "P-4m2", "cell": {"a": 4.529, "c": 10.972}, "sites": [["Sr", "2g", 0, 0.5, 0.253], ["Ag", "1a", 0, 0, 0], ["Ag", "1b", 0.5, 0.5, 0], ["Ag", "2g", 0, 0.5, 0.6343], ["Ga", "1c", 0.5, 0.5, 0.5], ["Ga", "2g", 0, 0.5, 0.873], ["Ge", "1d", 0, 0, 0.5]]}}, "values": {"formation_energy_eV_per_atom": -0.293, "energy_above_hull_meV_per_atom": 96, "cohesive_energy_eV_per_atom": 3.04, "band_gap_eV": 0.0, "states_at_fermi_level_per_eV_per_atom": 0.41, "unenhanced_sommerfeld_coefficient_mJ_per_K2_per_mol_of_atoms": 0.96, "density_g_per_cm3": 6.74, "volume_Å3_per_atom": 21.9, "magnetic_order": "none", "dimensions_of_bonding": 3, "is_polar": false, "nearest_neighbours_Å": {"Ag–Ga": 2.59, "Ag–Ge": 2.67, "Sr–Ag": 3.43}, "neighbours": {"Sr": "8 Ag (4 at 3.43 and 4 at 3.53 Å), 6 Ga (2 at 3.46 and 4 at 3.50 Å) and 2 Ge at 3.46 Å", "Ag1 and Ag2": "4 Ga at 2.62 Å, 4 Ag at 3.21 Å and 4 Sr at 3.53 Å [distorted cuboctahedron]", "Ag3": "3 Ga (1 at 2.59 and 2 at 2.67 Å), 2 Ge at 2.67 Å and 4 Sr at 3.43 Å", "Ga1": "4 Ag at 2.67 Å, 4 Ge at 3.21 Å and 4 Sr at 3.46 Å", "Ga2": "5 Ag (1 at 2.59 and 4 at 2.62 Å) and 4 Sr at 3.50 Å", "Ge": "4 Ag at 2.67 Å, 4 Ga at 3.21 Å and 4 Sr at 3.46 Å"}, "lowest_mixture_of_other_formulas": [{"formula": "Sr2Ga3Ge", "space_group": "Fmmm", "share_of_atoms": 0.6, "formation_energy_eV_per_atom": -0.647, "structure_is_from": "OQMD"}, {"formula": "Ag", "share_of_atoms": 0.4}], "energy_above_that_mixture_meV_per_atom": 96}, "notes_on_the_results": {"notes": ["No lower state came from starting with parallel or opposed spins."]}, "run_times": {"relaxation_and_ground_state": ["The learned potential PET-MAD, first guess at the structure, which DFT may not use (10 atoms): 15 s on 4 vCPUs (Intel Xeon).", "r²SCAN single point, 10 runs: from 14 s (10 atoms, 144 k-points, light settings) to 48 s (20 atoms, 72 k-points, spin-polarised, light settings) on 4 vCPUs (AMD EPYC), summing to 4.6 min.", "r²SCAN single point (20 atoms, 72 k-points, spin-polarised, light settings): 33 s on 16 vCPUs (AMD EPYC).", "r²SCAN relaxation (10 atoms, 192 k-points, 4 steps): 12 s on 16 vCPUs (AMD EPYC).", "r²SCAN single point with band energies (10 atoms, 196 k-points, bands at 121 k-points): 16 s on 16 vCPUs (AMD EPYC).", "Together these used 36 vCPU-minutes."]}}